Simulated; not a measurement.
{"formula": "Li6FeBr8", "space_group": "I4/mmm", "property": "effective masses", "method": {"name": "r²SCAN+U without spin–orbit coupling or phonons, as the bare bands' conductivity masses, averaged over each edge's carriers at 300 K", "program": "The DFT code and BoltzTraP2 26.3.1"}, "notes": ["A carrier's mass is the harmonic mean over directions.", "The distance to the next band is the least at one k-point, among the states within 0.1 eV of the edge.", "The masses are averaged over magnetic domains.", "The moments are held in their order, which a real crystal may have lost at 300 K. Another order, even of nearly the same energy, can halve or double a heavy mass.", "Values are capped at 50 mₑ. A heavier mass is only rough, and the interpolation's noise can make it far too light.", "These masses can depend strongly on the U, and with the same U two codes differed by a quarter in one of our tests. Real carriers in such a crystal may hop as small polarons, which are left out.", "The remaining notes are on the crystal's structure and ground state.", "In our tests on five chlorides and bromides, the gap in r²SCAN with a U was up to 1.5 eV too narrow.", "r²SCAN+U can choose the wrong magnetic order, or give one to a crystal that really has none.", "With a U, an order of the d orbitals can distort a crystal far more than it really does."], "caution": "Some of these results are doubtful; see the notes after them.", "structure": {"cell": {"a": 7.739, "c": 10.989}, "sites": [["Li", "4c", 0, 0.5, 0], ["Li", "8f", 0.25, 0.25, 0.25], ["Fe", "2a", 0, 0, 0], ["Br", "4d", 0, 0.5, 0.25], ["Br", "4e", 0, 0, 0.243], ["Br", "8h", 0.2417, 0.2417, 0]], "relaxed_in": "r²SCAN+U (U = 2.5 eV on Fe)", "starting_structure": "a calculated one, made by putting other elements into a structure from the Materials Project or the Crystallography Open Database and relaxing it with the learned potential PET-OMat"}, "values": {"electron_mass_mₑ": "over 50", "electron_masses_by_direction_mₑ": {"in the ab plane": "over 50", "along c": "over 50"}, "electron_density_of_states_mass_mₑ": 15, "effective_density_of_conduction_states_at_300_K_per_cm3": 1.4e+21, "distance_to_the_next_conduction_band_of_its_spin_eV": 0.21, "hole_mass_mₑ": "over 50", "hole_density_of_states_mass_mₑ": 20, "effective_density_of_valence_states_at_300_K_per_cm3": 2.2e+21, "distance_to_the_next_valence_band_of_its_spin_eV": 0.05}, "ground_state": {"method": "r²SCAN+U", "program": "dft", "energy_above_hull_meV_per_atom": 5, "magnetic_order": "antiferromagnetic"}, "notes_on_the_results": {"notes": ["Electrons: 140 mₑ in the ab plane and 69 along c, with a harmonic mean of 100. Their density-of-states mass, with all bands and valleys, is 14.8 mₑ. At the edge's own wavevector, the next band of its spin lies 0.30 eV higher. Among the states within 0.1 eV of the edge, that vertical distance falls to about 0.21 eV.", "Holes: 140 mₑ in all directions. Their density-of-states mass, with all bands and valleys, is 19.9 mₑ. At the edge's own wavevector, the next band of its spin lies 0.25 eV lower. Among the states within 0.1 eV of the edge, that vertical distance falls to about 0.05 eV.", "The magnetic cell is twice as large as the crystal's primitive cell. That folds the bands, so the next band can be the same one, brought from another wavevector.", "The remaining notes are on the crystal's structure and ground state.", "The crystal's structure is within 0.1 Å of space group Fm-3m.", "The crystal's relaxation began in space group Fm-3m with 15 atoms in the primitive cell, and didn't keep that symmetry.", "The spins lie 7.7 Å or more apart and hardly couple, so they would be paramagnetic at all but the lowest temperatures."], "on_the_method": {"known_error": "We have no test on magnets or on bands as narrow as its electrons' and holes', whose masses depend strongly on the functional and the U, and whose real carriers often hop as small polarons."}}, "run_times": {"this_property": ["r²SCAN+U single point with band energies, 6 runs (30 atoms, 64 k-points, spin-polarised): from 33 s (bands at 1 k-point) to 2.8 min (bands at 320 k-points) on 16 vCPUs, summing to 7.8 min.", "BoltzTraP2, band interpolation and Boltzmann transport (30 atoms, 10 bands, 226 irreducible k-points): 3 s on 4 vCPUs (AMD EPYC).", "Together these used 2.1 vCPU-hours."]}}